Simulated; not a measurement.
{"formula": "Ba2As3O6Br", "space_group": "P2_1/m", "property": "spin–orbit splittings at the band edges", "method": {"name": "r²SCAN with spin–orbit coupling", "program": "dft", "known_error": "In our tests on 11 semiconductors with no atom heavier than tellurium, r²SCAN's split-off energies were typically 5% under the measured ones (in Carrier and Wei, arXiv:cond-mat/0403409), while its gaps are usually too narrow, and its spin splittings have had only one test against measurement (Sakano et al., arXiv:1205.3005)."}, "notes": ["The bands, and so the gap, were made self-consistent with spin–orbit coupling, with no atom moved.", "The crystal has an inversion, which with time reversal keeps every level twofold, so no band's spins are split.", "Coordinates of k are in the reciprocal axes of the conventional cell.", "The remaining notes are on the crystal's structure and ground state.", "The gap in r²SCAN is typically 20 to 30% too narrow, by our tests."], "values": {"r²SCAN_gap_without_the_coupling_eV": 4.01, "r²SCAN_gap_with_the_coupling_eV": 4.0, "valence_top_at": "zone-boundary point k = (0, 0, 0.5)", "conduction_bottom_at": "zone-boundary point k = (0.5, 0, 0)", "valence_spin_splitting_meV": 0, "valence_spin_splitting_coefficient_α_eV_Å": 0, "conduction_spin_splitting_meV": 0, "conduction_spin_splitting_coefficient_α_eV_Å": 0}, "structure": {"cell": {"a": 8.35, "b": 5.464, "c": 11.245, "beta": 106.81}, "sites": [["Ba", "2e", 0.0797, 0.25, 0.2115], ["Ba", "2e", 0.1629, 0.25, 0.614], ["As", "2e", 0.5999, 0.25, 0.8393], ["As", "2e", 0.6082, 0.25, 0.1772], ["As", "2e", 0.7174, 0.25, 0.5831], ["O", "2e", 0.7574, 0.25, 0.7631], ["O", "2e", 0.8023, 0.25, 0.2815], ["O", "4f", 0.145, 0.5118, 0.413], ["O", "4f", 0.4764, 0.0048, 0.7483], ["Br", "2e", 0.1764, 0.25, 0.9368]], "relaxed_in": "r²SCAN", "starting_structure": "a guess, made by putting other elements into another crystal's structure, and relaxing or resizing it with learned potentials"}, "ground_state": {"method": "r²SCAN", "program": "dft", "energy_above_hull_meV_per_atom": 0, "magnetic_order": "none"}, "notes_on_the_results": {"notes": ["Without the coupling, neither edge is a threefold level that lies clear of the other bands, so no split-off energy is given."]}, "run_times": {"this_property": ["r²SCAN+SOC single point with band energies (24 atoms, 24 k-points, with a search for the band edges over many further k-points): 52 s on 16 vCPUs (Intel Xeon)."]}}